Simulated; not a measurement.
{"formula": "AgF2", "space_group": "Cmce", "property": "orbital make-up of the electronic states", "method": {"name": "r²SCAN, with Löwdin's projections of the states", "program": "our DFT code", "known_error": "In our tests on 61 crystals, our DFT code and VASP agreed within 0.05 eV on a centre and 1 point on a share nine times in ten, but another choice of orbitals often changes a share by 10 to 60% of itself, and typically moves a centre by 0.1 eV, or by 0.3 for an early metal's d and 0.7 for a metal's p."}, "notes": ["Our DFT code projects the states on free atoms' orbitals, made orthogonal by Löwdin's method, and our own script averages over energy, so counts and shares are approximate.", "A shell's centre is the mean energy of the middle 80% of its filled states, over all its element's atoms, and its marks are the means around their 10% and 90% points. Its count includes its share of the bonds, so a formally empty shell has one too.", "What a shell has below the lowest energy that is counted, as in the 2s bands of N, O and F, is left out, so its count can be short.", "Energies are from the valence-band top, and states are counted down to −12 eV. A shell may have gaps between its marks, so its centre is a mean and needn't be a level. Weight in a distant band can pull a mark far out, and the centre too.", "The shares of the highest filled and the lowest empty state are means over any states that are degenerate with them. Those within 0.3 eV can differ, since a flatter band nearby can outweigh that state.", "The rest of the states lies in shells that aren't named, such as most elements' outer s, or in no orbital, as between the atoms. Most metals' empty p shells aren't projected on, so their neighbours' counts and shares take in part of that weight.", "The remaining notes are on the crystal's structure and ground state.", "r²SCAN can choose the wrong magnetic order, or give one to a crystal that really has none."], "caution": "The crystal's structure or ground state is in some doubt; see the notes after the results.", "values": {"filled_shells": {"Ag 4d": {"electrons_per_atom": 9.3, "centre_eV": -2.49, "lower_mark_eV": -5.1, "upper_mark_eV": -0.9}, "F 2p": {"electrons_per_atom": 5.6, "centre_eV": -3.45, "lower_mark_eV": -5.4, "upper_mark_eV": -1.2}}, "shares_within_0.3_eV_of_the_valence_band_top_percent": {"Ag 4d": 51, "F 2p": 46, "the rest": 3}, "shares_within_0.3_eV_of_the_conduction_band_bottom_percent": {"Ag 4d": 60, "F 2p": 37, "the rest": 3}, "shares_of_the_highest_filled_state_percent": {"Ag 4d": 50, "F 2p": 46, "the rest": 4}, "shares_of_the_lowest_empty_state_percent": {"Ag 4d": 63, "F 2p": 34, "the rest": 3}}, "structure": {"cell": {"a": 5.654, "b": 5.721, "c": 5.174}, "sites": [["Ag", "4a", 0, 0, 0], ["F", "8e", 0.25, 0.1473, 0.25]], "relaxed_in": "r²SCAN", "starting_structure": "a calculated one from the Materials Project"}, "ground_state": {"method": "r²SCAN", "program": "our DFT code", "energy_above_hull_meV_per_atom": 0, "magnetic_order": "antiferromagnetic"}, "notes_on_the_results": {"notes": ["The remaining notes are on the crystal's structure and ground state.", "The crystal's relaxation began in space group P2_1/c with 6 atoms in the primitive cell, and ended within 0.03 Å of the higher symmetry of space group Cmce.", "Without a U, the gap in r²SCAN of a compound with moments on an open d shell can be several times too narrow."]}, "run_times": {"this_property": ["Our DFT code, r²SCAN single point with density of states (6 atoms, 294 k-points, 2,156-point k-mesh for the density of states, spin-polarised): 29 s on 16 vCPUs (AMD EPYC)."]}}